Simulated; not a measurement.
{"formula": "Cd(NO3)(OH)·H2O", "space_group": "Pbca", "property": "spin–orbit splittings at the band edges", "method": {"name": "r²SCAN with spin–orbit coupling", "program": "dft", "known_error": "In our tests on 11 semiconductors with no atom heavier than tellurium, r²SCAN's split-off energies were typically 5% under the measured ones (in Carrier and Wei, arXiv:cond-mat/0403409), while its gaps are usually too narrow, and its spin splittings have had only one test against measurement (Sakano et al., arXiv:1205.3005)."}, "notes": ["The bands, and so the gap, were made self-consistent with spin–orbit coupling, with no atom moved.", "The crystal has an inversion, which with time reversal keeps every level twofold, so no band's spins are split.", "The remaining notes are on the crystal's structure and ground state.", "The gap in r²SCAN+rVV10 is typically 20 to 30% too narrow, by our tests."], "caution": "The crystal's structure or ground state is in some doubt; see the notes after the results.", "structure": {"cell": {"a": 6.786, "b": 13.317, "c": 8.894}, "sites": [["Cd", "8c", 0.2198, 0.2247, 0.0149], ["N", "8c", 0.176, 0.0839, 0.2627], ["H", "8c", -0.0205, 0.6068, 0.9429], ["H", "8c", 0.0313, 0.6633, 0.7379], ["H", "8c", 0.0714, 0.5845, 0.6077], ["O", "8c", 0.0116, 0.6737, 0.9084], ["O", "8c", 0.0433, 0.6555, 0.6237], ["O", "8c", 0.1443, 0.0545, 0.1304], ["O", "8c", 0.1388, 0.0315, 0.3726], ["O", "8c", 0.2497, 0.1715, 0.2783]], "relaxed_in": "r²SCAN+rVV10", "starting_structure": "a calculated one from the Materials Project"}, "values": {"r²SCAN_gap_without_the_coupling_eV": 3.82, "r²SCAN_gap_with_the_coupling_eV": 3.82, "valence_top_at": "Γ", "conduction_bottom_at": "Γ", "valence_spin_splitting_meV": 0, "valence_spin_splitting_coefficient_α_eV_Å": 0, "conduction_spin_splitting_meV": 0, "conduction_spin_splitting_coefficient_α_eV_Å": 0}, "ground_state": {"method": "r²SCAN+rVV10", "program": "dft", "energy_above_hull_meV_per_atom": 0, "magnetic_order": "none"}, "notes_on_the_results": {"notes": ["Without the coupling, neither edge is a threefold level that lies clear of the other bands, so no split-off energy is given.", "The remaining notes are on the crystal's structure and ground state.", "The crystal's relaxation moved far from the starting structure."]}, "run_times": {"this_property": ["r²SCAN single point, 2 runs (80 atoms): 11 s (12 k-points) and 22 s (48 k-points) on 16 vCPUs (AMD EPYC).", "r²SCAN single point with band energies, 2 runs (80 atoms, 12 k-points): 10 s (bands at 4 k-points) and 32 s (bands at 44 k-points) on 16 vCPUs (AMD EPYC).", "r²SCAN+SOC single point with band energies (80 atoms, 12 k-points, with a search for the band edges over many further k-points): 53 s on 16 vCPUs (AMD EPYC).", "Together these used 34 vCPU-minutes."]}}